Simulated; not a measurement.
{"formula": "Ca2CoIrO6", "space_group": "P2_1/c", "property": "surface energy and band edges", "of": {"face": "(0 1 0)", "termination": "O, with O at 0.54 Å beneath it as cut", "pattern": "1 of 2 that end so"}, "method": {"name": "r²SCAN+U (U = 2.3 eV on Co) on a slab, with HSE06 for the band edges that are marked so", "program": "dft", "known_error": "Magnets with a gap are untested, and on ten faces of other crystals ionisation energies were on average 0.8 eV too low in r²SCAN and 0.4 eV off in HSE06, and up to 1.7 and 1.1 too low. No slab in those tests had a U."}, "notes": ["The slab was started in the crystal's magnetic order, and no other was tried at the face.", "The band edges are the crystal's own, and leave out the face's states in the gap.", "The moments are sizes, for each element's outermost atoms, however deep those lie. Each is within a sphere whose radius is about 0.4 of its atom's shortest bond, so a change in that bond at the face changes the value by that alone.", "The cut isn't flat, but goes round some atoms.", "The cut breaks 19.4 Ca–O (2.34 to 2.71 Å) and 9.7 Co–O (2.08 Å) bonds per nm², for the two new faces together.", "The slab is bare and stoichiometric. A learned potential (PET-OMat) chose its cut and starting positions, from which r²SCAN+U relaxed it, with its middle held. A reconstruction may have been missed.", "The remaining notes are on the crystal's structure and ground state.", "With spin–orbit coupling a gap in r²SCAN+U is usually too narrow, so it needn't be nearer the real one than the gap without.", "The magnetic orders were compared without spin–orbit coupling, which is strong on Ir, and can change which is lowest.", "r²SCAN+U can choose the wrong magnetic order, or give one to a crystal that really has none."], "caution": "Some of these results are doubtful; see the notes after them.", "values": {"surface_energy_J_per_m2": 1.2, "ionisation_energy_eV": 6.2, "electron_affinity_eV": 5.43, "ionisation_energy_hse06_eV": 6.76, "electron_affinity_hse06_eV": 5.25, "gap_at_face_eV": 0.34, "filled_surface_states_above_valence_top_eV": 0.42, "tensile_surface_stress_averaged_over_directions_N_per_m": 0.4, "outer_atoms_move_out_from_slab_middle_A": {"O": -0.11}, "moment_within_spheres_of_topmost_atoms_μB": {"Ir": 0.94, "Co": 2.42}, "their_moment_within_spheres_in_the_crystal_μB": {"Ir": 1.1, "Co": 2.6}}, "structure": {"cell": {"a": 5.358, "b": 5.574, "c": 9.347, "beta": 124.7}, "sites": [["Ca", "4e", 0.2328, 0.0605, 0.7482], ["Co", "2a", 0, 0, 0], ["Ir", "2d", 0.5, 0, 0.5], ["O", "4e", 0.1616, 0.1919, 0.4542], ["O", "4e", 0.2612, 0.7111, 0.4482], ["O", "4e", 0.3517, 0.0298, 0.2575]], "relaxed_in": "r²SCAN+U (U = 2.3 eV on Co)", "starting_structure": "a calculated one from the Materials Project", "slab": {"atoms": 120, "thickness_A": 16.7, "surface_cell": {"a": 9.35, "b": 9.39, "gamma": 110.2}}}, "ground_state": {"method": "r²SCAN+U", "program": "dft", "energy_above_hull_meV_per_atom": 7, "magnetic_order": "antiferromagnetic"}, "notes_on_the_results": {"notes": ["In HSE06 the crystal and the slab may have their open shells in different states, so its band edges are less sure.", "In the slab's middle, the orbitals that have a U started from the crystal's own filling. Near its faces they went on from a thinner slab's, which had started from that too. The free atoms were slightly shaken. Some or all of the outer Co ions ended in another filling than the crystal's. The outer ions' other fillings weren't searched, and one may lie lower.", "The values leave out spin–orbit coupling, which takes the crystal's gap from 0.76 to 0.60 eV, and can move both band edges.", "Another cut of this face gives 1.21 J/m².", "The remaining notes are on the crystal's structure and ground state.", "In its magnetic order, a distortion shifts atoms by up to 0.02 Å, which is averaged out in the structure that is given.", "The ground state's band edges weren't searched for again with spin–orbit coupling, so its gap with that may be too wide.", "The crystal has moments on Ir, which has no U, and in our tests on such compounds the gap in r²SCAN+U was typically a third of HSE06's."]}, "run_times": {"this_property": ["The learned potential PET-OMat, first guess at the structure, which DFT may not use (40 atoms): 10 s on 4 vCPUs (AMD EPYC).", "The learned potential PET-OMat, screening and relaxations of candidate slabs, 4 runs: from 1.9 min (at most 96 atoms, 1 face) to 11 min (at most 200 atoms, 9 faces) on 16 vCPUs (AMD EPYC), summing to 19 min.", "r²SCAN+U relaxation in a fixed cell, 13 runs (spin-polarised): from 4.0 min (40 atoms, 63 k-points, 5 steps) to 28 min (80 atoms, 9 k-points, cell with vacuum, 15 steps) on 16 vCPUs (Intel Xeon), summing to 2.5 h.", "r²SCAN+U relaxation in a fixed cell, 2 runs (spin-polarised): 10 min (40 atoms, 441 k-points, 6 steps) and 19 min (120 atoms, 25 k-points, cell with vacuum, 8 steps) on 32 vCPUs (Intel Xeon).", "r²SCAN+U single point, 19 runs (spin-polarised): from 72 s (40 atoms, 63 k-points) to 17 min (120 atoms, 16 k-points, cell with vacuum) on 16 vCPUs (Intel Xeon), summing to 1.9 h.", "r²SCAN+U single point, 2 runs (120 atoms, 49 k-points, spin-polarised, cell with vacuum): 9.0 to 38 min each on 32 vCPUs (Intel Xeon).", "r²SCAN+U single point with band energies, 5 runs (spin-polarised): from 43 s (40 atoms, 16 k-points, bands at 1 k-point) to 25 min (120 atoms, 16 k-points, bands at 20 k-points, cell with vacuum) on 16 vCPUs (Intel Xeon), summing to 62 min.", "HSE06 single point with band energies (40 atoms, 16 k-points, bands at 1 k-point, spin-polarised): 3.4 min on 32 vCPUs (Intel Xeon).", "HSE06 single point, with its SCF unconverged, 4 runs (80 atoms, spin-polarised, cell with vacuum): from 16 min to 43 min (both of those: 9 k-points) on 32 vCPUs (Intel Xeon), summing to 1.8 h.", "HSE06 single point, 2 runs (80 atoms, 4 k-points, spin-polarised, cell with vacuum): 3.8 to 3.9 h each on 32 vCPUs (Intel Xeon).", "HSE06 single point, unfinished, 2 runs (80 atoms, 9 k-points, spin-polarised, cell with vacuum): 6.3 to 8.3 h each on 32 vCPUs (Intel Xeon).", "Together these used 906 vCPU-hours.", "These runs were for 6 cuts of its faces together."]}}